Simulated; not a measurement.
{"material": "amorphous SiO₂/largely crystalline HfO₂ with an oxide layer of 75% Ca and 25% V", "family": "dipole layers between amorphous silica and largely crystalline hafnia", "design": {"dopant": "Ca", "codopant": "V", "share": 25}, "added_cations_1e14_per_cm2": {"Ca": 5.44, "V": 1.81}, "method": "Learned potentials made this structure. NEP89 quenched the two films, and PET-MAD relaxed them, and then, with every mass set to 25 u, melted the middle of the stack at 5000 K, held it at 3200 K for 4.5 ps, cooled it to 1400 K in 9 ps and then to 100 K, and relaxed it. r²SCAN at 500 eV (PAW, Γ point, dipole correction) then relaxed it for up to 12 steps, towards 0.12 eV/Å. Atoms tagged 0 stayed where the potentials put them, and those tagged 2 moved as one body. The undoped stacks' and crystalline oxides' values were calculated beforehand in the DFT code, with the same PAW files. A threshold shift is the vacuum step of a blank, which is the same stack with a layer of HfO₂, less this stack's.", "check_against_measurements": "This method missed its check: for six elements, differences between mean shifts were 0.32 V off, where 0.25 was allowed and predicting no change gives 0.44. That supports a large change's direction, and not its size. The other quantities are unchecked. No measured shift was compared for Ca. No measured shift was compared for V.", "limits": "There is no silicon channel, gate metal or fixed charge, and the layer was put at the interface by hand. The potentials have no explicit long-range electrostatics. PET-MAD's energies favour large dipoles more than r²SCAN's do, so it probably exaggerates differences between layers. The slab's free faces can set its gap. The melt's height is fixed by an assumed volume for each oxide, which the added thickness mostly repeats.", "note": "This is one small glass. Its step scatters from glass to glass by 0.6 to 1.2 V, depending on the layer, so only the mean of many is a prediction. A state's shares are as the DFT code divides it among the atoms, and another division would give other shares.", "zero_of_the_shifts": "The blank only adds HfO₂ to HfO₂, which should shift nothing, yet its vacuum step lies 0.26 ± 0.05 V from that of the stack with no layer, for an unknown cause. So the zero of these shifts is unsure by about that much, and those from the blank were mostly more negative than the measured ones.", "threshold_shift_of_all_cells_V": {"mean": -0.585, "standard_error": 0.078, "cells": 127, "mean_from_the_stack_with_no_layer": -0.326}, "r2SCAN": {"vacuum_step_hafnia_less_silica_eV": -1.862, "slab_gap_eV": 1.597, "highest_filled_state_shares": {"Si": 0.03, "O": 0.95, "Hf": 0.0, "V": 0.0, "Ca": 0.01}, "lowest_empty_state_shares": {"Si": 0.0, "O": 0.25, "Hf": 0.03, "V": 0.72, "Ca": 0.0}, "threshold_shift_V": 0.067, "largest_force_left_eV_per_angstrom": 0.094, "dopants": {"Ca": {"effective_coordination_number": 4.3, "oxygen_bond_angstrom": 2.334, "share_of_its_oxygens_on_Si": 0.74, "share_of_its_oxygens_on_Hf": 0.39}, "V": {"effective_coordination_number": 3.55, "oxygen_bond_angstrom": 1.731, "share_of_its_oxygens_on_Si": 0.12, "share_of_its_oxygens_on_Hf": 0.75}}, "Si_O_Si_bridges": 41, "oxygens_on_one_Si": 14, "O_O_bonds": 0}, "structure_from_the_learned_potentials": {"cell_angstrom": [10.5, 10.5, 29.0], "elements": "Si O O Si O O Si O O O O O O O O O O O Si Si O Si O O O O Si Si O O Si O O Si Si O Si O Si Si O O O O Si Si O O O O O O O Si Si O O O Si Si Si O O Si O O O Si O O O Si O O O O Hf O O O O Hf O O O O Hf O O O O O O Hf O Hf O O Hf O O O O Hf Hf Hf Hf Hf O Hf Hf Hf Hf O Hf Hf Hf O Hf O O O O Hf O Hf O O O O O O O O O O Hf O O Hf O Hf O O O V O Ca O V O Ca O Ca O O O Ca O O O Ca Ca", "tags": "0010011010001101100100001001101110110010011110000110110111001001011101011112112111121122221212222122122211212111212211221112211122121222112221121111111111111111111", "positions_angstrom": [[9.808, 4.388, 6.101], [6.827, 3.411, 7.895], [9.9, 6.494, 12.036], [0.954, 9.727, 6.549], [6.502, 7.398, 5.553], [4.978, 6.718, 9.905], [2.961, 4.474, 9.231], [2.878, 5.903, 8.457], [8.624, 7.378, 9.9], [0.759, 0.532, 5.563], [5.803, 4.938, 6.105], [9.678, 7.114, 7.557], [5.107, 6.173, 12.481], [7.52, 1.228, 11.708], [9.866, 4.404, 7.716], [3.094, 8.364, 9.327], [0.784, 3.165, 13.325], [4.779, 7.23, 7.39], [6.358, 0.833, 6.537], [8.269, 10.355, 10.946], [8.28, 4.0, 5.707], [10.03, 7.358, 5.993], [0.396, 3.266, 5.608], [7.738, 0.859, 7.435], [6.005, 4.433, 10.477], [0.888, 8.255, 5.867], [6.811, 3.658, 6.299], [9.001, 7.352, 15.496], [2.386, 9.916, 11.287], [4.859, 0.7, 7.253], [0.001, 4.248, 9.212], [4.672, 0.677, 11.538], [9.372, 3.962, 16.296], [3.263, 0.778, 7.687], [5.817, 3.424, 9.176], [3.375, 4.832, 10.821], [3.914, 7.117, 8.733], [10.159, 9.804, 7.571], [6.118, 0.85, 10.872], [6.037, 6.415, 6.748], [4.265, 3.652, 8.714], [3.408, 3.243, 13.756], [5.977, 1.928, 9.712], [1.574, 3.688, 9.12], [4.886, 5.539, 11.015], [0.844, 1.93, 6.414], [7.196, 6.24, 7.907], [6.655, 10.052, 5.556], [10.175, 5.834, 5.427], [2.383, 1.933, 11.646], [0.343, 5.77, 9.754], [2.39, 1.992, 6.976], [0.63, 8.239, 10.303], [3.169, 0.755, 10.894], [7.415, 8.677, 5.95], [8.948, 9.367, 11.917], [9.634, 3.516, 10.298], [3.217, 0.945, 9.296], [9.21, 0.554, 8.082], [8.287, 7.394, 8.325], [2.221, 2.36, 13.208], [6.299, 2.237, 5.692], [8.869, 8.301, 5.306], [2.18, 8.436, 10.692], [10.222, 1.77, 7.613], [7.952, 6.138, 15.858], [6.741, 9.912, 10.392], [7.977, 4.506, 15.55], [7.6, 8.695, 7.592], [9.107, 0.419, 9.679], [2.43, 9.941, 7.217], [10.126, 6.992, 10.536], [7.241, 7.928, 19.074], [0.932, 10.436, 18.114], [4.493, 5.433, 18.073], [6.265, 8.988, 23.683], [6.228, 4.154, 18.355], [9.174, 8.241, 16.836], [2.766, 8.991, 23.685], [9.868, 5.355, 20.072], [7.934, 3.004, 18.237], [9.706, 4.056, 18.39], [1.01, 2.858, 17.916], [4.511, 6.585, 21.681], [9.746, 0.112, 20.087], [2.483, 4.578, 16.307], [4.509, 2.587, 23.257], [9.763, 6.549, 23.642], [1.013, 9.31, 21.872], [2.763, 3.736, 23.694], [6.182, 2.847, 19.938], [6.26, 1.294, 23.628], [2.048, 1.015, 14.256], [2.763, 10.425, 22.152], [1.005, 1.34, 21.672], [6.265, 10.426, 22.155], [4.509, 1.335, 21.671], [4.605, 8.28, 18.209], [9.764, 10.429, 22.158], [9.765, 8.993, 23.69], [0.841, 5.462, 17.949], [4.514, 9.308, 21.866], [8.013, 1.338, 21.676], [4.515, 7.841, 23.262], [1.0, 1.483, 19.524], [7.931, 1.463, 19.555], [1.01, 2.587, 23.262], [4.594, 1.633, 19.656], [6.258, 3.736, 23.685], [1.626, 6.472, 16.054], [9.637, 9.475, 18.316], [0.986, 6.74, 19.527], [8.016, 7.842, 23.262], [6.156, 0.304, 19.981], [6.261, 5.176, 22.161], [2.762, 5.177, 22.167], [4.403, 6.786, 19.552], [2.174, 8.527, 14.96], [1.014, 7.844, 23.267], [9.761, 1.297, 23.632], [8.055, 5.546, 18.369], [2.662, 7.931, 19.886], [9.812, 2.586, 19.786], [9.763, 5.179, 22.168], [8.016, 6.588, 21.68], [2.79, 4.073, 18.296], [4.227, 9.59, 13.958], [1.573, 7.824, 17.62], [8.014, 4.061, 21.875], [8.017, 9.31, 21.869], [2.722, 5.405, 19.933], [2.763, 6.548, 23.638], [8.005, 4.15, 14.002], [2.759, 1.294, 23.623], [1.012, 4.063, 21.88], [6.266, 6.546, 23.632], [2.829, 9.281, 18.31], [9.71, 7.793, 19.558], [4.508, 4.059, 21.87], [8.011, 2.59, 23.262], [9.76, 3.738, 23.694], [3.833, 7.476, 13.638], [4.927, 6.988, 15.159], [1.009, 6.59, 21.684], [4.504, 2.879, 17.982], [8.087, 6.684, 19.675], [3.406, 10.327, 16.538], [0.835, 3.01, 15.639], [2.715, 2.649, 19.806], [2.93, 10.06, 14.92], [2.549, 6.088, 14.239], [7.906, 7.53, 12.478], [10.422, 6.622, 15.15], [4.516, 4.622, 15.075], [6.24, 5.652, 20.023], [8.19, 0.216, 18.01], [8.103, 8.212, 14.508], [8.959, 3.086, 12.312], [6.534, 4.134, 16.287], [2.634, 7.405, 11.846], [2.956, 0.143, 19.836], [1.425, 5.36, 12.398], [6.361, 7.933, 16.524]]}, "structure_after_r2SCAN": {"cell_angstrom": [10.5, 10.5, 29.0], "elements": "Si O O Si O O Si O O O O O O O O O O O Si Si O Si O O O O Si Si O O Si O O Si Si O Si O Si Si O O O O Si Si O O O O O O O Si Si O O O Si Si Si O O Si O O O Si O O O Si O O O O Hf O O O O Hf O O O O Hf O O O O O O Hf O Hf O O Hf O O O O Hf Hf Hf Hf Hf O Hf Hf Hf Hf O Hf Hf Hf O Hf O O O O Hf O Hf O O O O O O O O O O Hf O O Hf O Hf O O O V O Ca O V O Ca O Ca O O O Ca O O O Ca Ca", "tags": "0010011010001101100100001001101110110010011110000110110111001001011101011112112111121122221212222122122211212111212211221112211122121222112221121111111111111111111", "positions_angstrom": [[9.808, 4.388, 6.101], [6.827, 3.411, 7.895], [9.862, 6.486, 12.018], [0.954, 9.727, 6.549], [6.502, 7.398, 5.553], [4.964, 6.702, 9.914], [2.956, 4.468, 9.217], [2.878, 5.903, 8.457], [8.612, 7.365, 9.895], [0.759, 0.532, 5.563], [5.803, 4.938, 6.105], [9.678, 7.114, 7.557], [5.083, 6.124, 12.474], [7.486, 1.159, 11.695], [9.866, 4.404, 7.716], [3.089, 8.36, 9.321], [0.7, 3.038, 13.271], [4.779, 7.23, 7.39], [6.358, 0.833, 6.537], [8.225, 10.302, 10.912], [8.28, 4.0, 5.707], [10.03, 7.358, 5.993], [0.396, 3.266, 5.608], [7.738, 0.859, 7.435], [6.003, 4.418, 10.47], [0.888, 8.255, 5.867], [6.811, 3.658, 6.299], [8.824, 7.169, 15.384], [2.39, 9.874, 11.291], [4.859, 0.7, 7.253], [0.004, 4.254, 9.203], [4.654, 0.658, 11.531], [9.212, 3.777, 16.204], [3.263, 0.778, 7.687], [5.814, 3.41, 9.168], [3.363, 4.798, 10.811], [3.914, 7.117, 8.733], [10.159, 9.804, 7.571], [6.09, 0.816, 10.842], [6.037, 6.415, 6.748], [4.265, 3.652, 8.714], [3.329, 3.064, 13.764], [5.968, 1.915, 9.704], [1.567, 3.691, 9.101], [4.867, 5.504, 11.003], [0.844, 1.93, 6.414], [7.196, 6.24, 7.907], [6.655, 10.052, 5.556], [10.175, 5.834, 5.427], [2.33, 1.887, 11.594], [0.344, 5.775, 9.758], [2.39, 1.992, 6.976], [0.608, 8.25, 10.282], [3.154, 0.716, 10.878], [7.415, 8.677, 5.95], [8.879, 9.294, 11.88], [9.656, 3.527, 10.309], [3.218, 0.926, 9.29], [9.21, 0.554, 8.082], [8.287, 7.394, 8.325], [2.136, 2.235, 13.166], [6.299, 2.237, 5.692], [8.869, 8.301, 5.306], [2.163, 8.406, 10.676], [10.222, 1.77, 7.613], [7.789, 5.953, 15.748], [6.703, 9.886, 10.327], [7.833, 4.326, 15.446], [7.6, 8.695, 7.592], [9.093, 0.4, 9.679], [2.43, 9.941, 7.217], [10.116, 7.001, 10.531], [7.059, 7.739, 18.951], [0.775, 10.244, 17.993], [4.326, 5.248, 17.948], [6.096, 8.794, 23.559], [6.064, 3.963, 18.246], [8.977, 8.055, 16.728], [2.597, 8.797, 23.561], [9.685, 5.173, 19.956], [7.771, 2.826, 18.157], [9.546, 3.87, 18.292], [0.845, 2.666, 17.817], [4.342, 6.391, 21.557], [9.573, -0.087, 19.958], [2.301, 4.389, 16.209], [4.34, 2.393, 23.133], [9.594, 6.355, 23.518], [0.844, 9.116, 21.748], [2.594, 3.542, 23.57], [5.997, 2.655, 19.824], [6.091, 1.1, 23.504], [1.94, 0.85, 14.161], [2.594, 10.231, 22.028], [0.836, 1.145, 21.548], [6.096, 10.232, 22.031], [4.34, 1.141, 21.547], [4.438, 8.096, 18.108], [9.595, 10.235, 22.034], [9.596, 8.799, 23.566], [0.654, 5.278, 17.835], [4.345, 9.114, 21.742], [7.844, 1.144, 21.552], [4.346, 7.647, 23.138], [0.843, 1.293, 19.403], [7.775, 1.262, 19.433], [0.841, 2.393, 23.138], [4.435, 1.43, 19.529], [6.089, 3.542, 23.561], [1.459, 6.294, 15.95], [9.482, 9.296, 18.186], [0.824, 6.551, 19.408], [7.847, 7.648, 23.138], [5.997, 0.105, 19.858], [6.092, 4.982, 22.037], [2.593, 4.983, 22.043], [4.241, 6.591, 19.43], [2.03, 8.394, 14.9], [0.845, 7.649, 23.143], [9.592, 1.103, 23.508], [7.894, 5.381, 18.24], [2.491, 7.746, 19.775], [9.659, 2.394, 19.682], [9.594, 4.985, 22.044], [7.847, 6.393, 21.556], [2.634, 3.875, 18.183], [4.134, 9.429, 13.925], [1.396, 7.633, 17.517], [7.845, 3.867, 21.751], [7.848, 9.116, 21.745], [2.552, 5.22, 19.807], [2.594, 6.354, 23.514], [7.886, 3.983, 13.898], [2.59, 1.1, 23.499], [0.843, 3.869, 21.756], [6.097, 6.352, 23.508], [2.659, 9.082, 18.203], [9.541, 7.611, 19.431], [4.339, 3.864, 21.746], [7.842, 2.396, 23.138], [9.591, 3.544, 23.57], [3.737, 7.337, 13.618], [4.748, 6.832, 15.185], [0.84, 6.396, 21.56], [4.346, 2.697, 17.858], [7.934, 6.509, 19.544], [3.269, 10.185, 16.471], [0.67, 2.823, 15.553], [2.557, 2.462, 19.692], [2.808, 9.911, 14.85], [2.426, 5.941, 14.153], [7.806, 7.44, 12.348], [10.26, 6.458, 15.052], [4.379, 4.469, 15.061], [6.078, 5.455, 19.897], [8.051, 0.05, 17.869], [7.93, 8.037, 14.401], [8.935, 2.958, 12.268], [6.405, 3.931, 16.189], [2.584, 7.333, 11.801], [2.78, -0.048, 19.72], [1.316, 5.258, 12.305], [6.225, 7.833, 16.45]]}, "run_times": ["melt and quench of 2 cells with the learned potential PET-MAD, 64 runs (163 atoms): 2,409 to 5,309 s each on 4 vCPUs (AMD EPYC, Intel Xeon).", "r²SCAN relaxation, 127 runs (163 atoms): 123 to 1,104 s each on 16 vCPUs (AMD EPYC, Intel Xeon).", "HSE06 single point, 4 runs (163 atoms): 705 to 958 s each on 16 vCPUs (AMD EPYC, Intel Xeon)."]}